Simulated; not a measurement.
{"formula": "MoTe2", "space_group": "P-6m2", "property": "point defect", "of": {"defect": "Te on Mo's site", "site": ["Mo", "2h", "1/3", "2/3", 0.3222]}, "method": {"name": "DD-RSH-CAM supercell at one k-point, with the atoms held where r²SCAN+rVV10 left them after a search in PBEsol, and corrected for its size", "program": "VASP 6.6.1, with our DFT code for the band gap and the permittivities, and pydefect 0.10.1 for the correction", "known_error": "This sort of defect wasn't checked systematically, but donors' levels deeper than 0.1 eV were 0.4 eV from measured ones on average, and anion vacancies' 0.2 eV."}, "notes": ["Charges from +2 to −2 were calculated, in a supercell of 81 atoms whose images lie 10.6 Å apart. There, at one mean-value k-point, away from Γ, VASP relaxed 18 defect structures with PBEsol, and then, with r²SCAN+rVV10, the best at each charge that the defect held. A relaxation stops, often at its first step in the second functional, once it is predicted to gain under 4 meV more in the first or 8 meV in the second, and that gain is counted. One that runs out of steps may have up to 50 meV left. The size correction (after Kumagai and Oba) uses a static permittivity of 7.2 to 19.6 by axis. Of two sites it is on the one that is lowest at a charge of +2, by 0.17 eV in PBEsol. Its other charges were started only there, and on another site its levels may differ.", "Only the nearest neighbours are listed, so longer bonds may be left out.", "The remaining notes are on the crystal's structure and ground state.", "Without spin–orbit coupling, a narrow gap in r²SCAN+rVV10 of a compound of Sb, Te, Hg or Tl can be too wide as well as too narrow."], "caution": "Some of these results are doubtful; see the notes after them.", "structure": {"cell": {"a": 3.54, "c": 22.015}, "sites": [["Mo", "1a", 0, 0, 0], ["Mo", "2h", "1/3", "2/3", 0.3222], ["Te", "2g", 0, 0, 0.2406], ["Te", "2g", 0, 0, 0.4037], ["Te", "2h", "1/3", "2/3", 0.0815]], "relaxed_in": "r²SCAN+rVV10", "starting_structure": "a calculated one from the Alexandria database"}, "values": {"host_band_gap_eV": 1.23, "stable_charges": null, "transition_levels": [{"charges": "+1/-1", "above_valence_band_eV": null, "below_conduction_band_eV": null}]}, "ground_state": {"method": "r²SCAN+rVV10", "program": "our DFT code", "energy_above_hull_meV_per_atom": 11, "magnetic_order": "none"}, "notes_on_the_results": {"notes": ["VASP then ran DD-RSH-CAM on four of the defect's structures and on the perfect cell, with the atoms held. Those are the states that were stable in r²SCAN or might become so, and the hybrid hasn't tested any other charge. The valence-band top is the perfect cell's highest level, moved by r²SCAN's step from its k-point to the true top, and the gap of 1.2 eV is DD-RSH-CAM's by our DFT code. These values leave out spin–orbit coupling, which narrows the ground state's gap by 0.02 eV. DD-RSH-CAM's share of exact exchange falls from 100% at short range to 7% at long range, which is the inverse of the crystal's electronic permittivity, and is half way between at 0.4 Å. Where a band edge is made of d levels whose shell isn't full, DD-RSH-CAM's gap can be far too wide: by 1 to 3 eV in the monoxides from MnO to NiO (Liu et al., 2020, J. Phys.: Condens. Matter 32, 015502). In our tests it is 0.7 eV too wide in TiO₂, whose shell is empty, and in LiCoO₂, whose cobalt has no moment, it is 6.5 eV where HSE06 gives 4.2.", "At a charge of 0 it was run only without spin, between two states that have spin. So a lower state there may have been missed, and the level that skips it isn't settled.", "As the Fermi level rises through the gap, the defect's charge seems to go from +1 to −1. (+1/−1) isn't settled, and came out 0.51 eV above the valence-band top and 0.72 eV below the conduction-band bottom. It takes more than one electron at once, but there the charge 0 lies 0.01 eV higher, so near that a negative U isn't shown.", "Counting from the valence-band top, the study from r²SCAN+rVV10's energies, in HSE06's gap of 1.3 eV, has (+1/0) at 0.41 eV; (0/−1) at 0.66 eV; (−1/−2) at 1.17 eV. That puts (+1/0) 0.87 eV, (0/−1) 0.62 eV and (−1/−2) 0.10 eV below HSE06's conduction-band bottom.", "At a charge of +1, with one unpaired electron and 64% of the atoms' spin on three Mo and one Te, it has 6 Te at 2.83 to 3.41 Å and 2 Mo at 2.92 Å, where Mo had 6 Te at 2.72 Å, and lies 0.8 Å off the site. At a charge of −1, with one unpaired electron and 76% of the atoms' spin on four Mo, it has 6 Te at 2.83 to 3.38 Å and 2 Mo at 2.99 to 3.03 Å, where Mo had 6 Te at 2.72 Å, and lies 0.7 Å off the site.", "At a charge of +1 the host's own atoms have taken moments in the hybrid, which the runs without spin lack. That can make it far too stable, so these levels and energies can't be trusted. Not every starting structure settled in the search for a distortion that traps a hole at a charge of −2, so a lower state at a charge of −1 may have been missed.", "The remaining notes are on the crystal's structure and ground state.", "The crystal lies 11 meV per atom above another structure of this formula, a measured one (COD 9009147) in space group P6_3/mmc."]}, "run_times": {"this_property": ["Our DFT code, r²SCAN DFPT permittivity and Born charges with their ground state (9 atoms, 162 k-points, further k-points of its own for the field's response): 23 s on 16 vCPUs (AMD EPYC).", "Our DFT code, RPA@r²SCAN dielectric matrix at one q-point with its ground state (9 atoms, 9 k-points, 997 empty bands, 150 eV screening cutoff): 46 s on 16 vCPUs (AMD EPYC).", "Our DFT code, DD-RSH-CAM single point, 2 runs (9 atoms, 128 k-points): 79 to 94 s each on 16 vCPUs (AMD EPYC).", "Our DFT code, DD-RSH-CAM's screened stand-in single point with band energies (9 atoms, 128 k-points, bands at 3 k-points): 2.4 min on 16 vCPUs (AMD EPYC).", "Our DFT code, r²SCAN single point, 2 runs (9 atoms): 6 s (49 k-points) and 12 s (242 k-points) on 4 vCPUs (AMD EPYC).", "Our DFT code, r²SCAN single point with band energies, 3 runs (9 atoms): from 11 s (128 k-points, bands at 4 k-points) to 22 s (162 k-points, bands at 75 k-points) on 4 vCPUs (AMD EPYC), summing to 47 s.", "Our DFT code, HSE06 single point with band energies (9 atoms, 128 k-points, bands at 3 k-points): 1.9 min on 16 vCPUs (AMD EPYC).", "Our DFT code, HSE06 single point (9 atoms, 128 k-points): 57 s on 16 vCPUs (AMD EPYC).", "Our DFT code, r²SCAN DFPT Γ-point phonons, permittivity and Born charges with their ground state (9 atoms, 162 k-points, further k-points of its own for the field's response): 67 s on 16 vCPUs (AMD EPYC).", "pydefect, finite-size charge corrections, 18 runs: 2 to 6 s each on 4 vCPUs, summing to 52 s.", "Its runs, timed or not, include those on the perfect crystal, and the semilocal search for the defect's structures."]}}